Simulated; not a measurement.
{"formula": "BaCr0.5Co0.5P2O7", "space_group": "P-1", "property": "random alloy", "of": {"alloy": "BaCr1-xCoxP2O7", "x": 0.5}, "method": {"name": "r²SCAN+U (U = 2.3 eV on Co and 1 eV on Cr) on a special quasirandom cell of 88 atoms, at 0 K and without the entropy of mixing; the gap is HSE06's without spin–orbit coupling, from that cell's highest filled level to its lowest empty one", "program": "The DFT code, and icet 4.0 for the arrangement", "known_error": "In our tests on 44 magnetic insulators of 3d metals, HSE06 missed the measured gap, mostly an edge of absorption, by 0.7 eV on average, and was usually too wide."}, "notes": ["The gap is that of one small arrangement, whose outermost levels may lie on a few atoms, so it can differ in a larger cell.", "In our tests two codes' mixing energies differed by up to 1.3 meV per atom, which here would be 0.06 eV in the interaction parameter.", "r²SCAN+U can choose the wrong magnetic order for an end member, or give one to a crystal that really has none.", "The cell holds only 4 Cr atoms, so it is a rough stand-in for a random alloy.", "The distances are means over each shared site's 5 nearest atoms.", "The formation energy is relative to bcc Ba, Co's fitted energy, Cr's fitted energy, black P (measured enthalpies usually start from red P or else from white P, which lies higher) and O₂'s fitted energy."], "caution": "Some of these results are doubtful; see the notes after them.", "values": {"band_gap_eV": 3.46, "mixing_energy_meV_per_atom": 1.7, "interaction_parameter_eV_per_shared_site": 0.074, "formation_energy_eV_per_atom": -2.694, "net_spin_moment_μB_per_atom": 0.0, "mean_sizes_of_spin_moments_in_atomic_spheres_μB": {"Co": 2.6, "Cr": 3.12}, "density_g_per_cm3": 4.2, "volume_Å3_per_atom": 13.19, "volume_above_vegards_law_percent": 0.2, "mean_nearest_neighbour_distances_Å": {"Cr–O": 2.12, "Co–O": 2.07}}, "structure": {"cell": {"a": 5.349, "b": 7.36, "c": 7.593, "alpha": 77.16, "beta": 91.32, "gamma": 85.39}, "sites": [["Ba", "2i", 0.2049, 0.2237, 0.4308], [{"Cr": 0.5, "Co": 0.5}, "2i", 0.1914, 0.3672, 0.8993], ["P", "2i", 0.2869, 0.8143, 0.9008], ["P", "2i", 0.3021, 0.7327, 0.2876], ["O", "2i", 0.0806, 0.6108, 0.3003], ["O", "2i", 0.094, 0.6664, 0.9098], ["O", "2i", 0.2173, -0.015, 0.7564], ["O", "2i", 0.2721, 0.8756, 0.0924], ["O", "2i", 0.2922, 0.848, 0.4291], ["O", "2i", 0.4473, 0.2764, 0.106], ["O", "2i", 0.4468, 0.3835, 0.7043]], "relaxed_in": "r²SCAN+U", "starting_structure": "one between the relaxed BaCrP2O7 and BaCoP2O7, both begun in the structure of BaCrP2O7, which is a measured one from the Crystallography Open Database"}, "ground_state": {"method": "r²SCAN+U", "program": "dft", "energy_above_hull_meV_per_atom": 16}, "notes_on_the_results": {"notes": ["Among measured and predicted phases the hull is of BaCr2(P2O7)2 (P-1), Ba2P2O7 (Pnma), BaCoP2O7 (P-1) and Co, and lies 14 meV per atom below the end members in this structure, from which the mixing energy is taken.", "The cell's spins were started in the antiferromagnetic order that was found for BaCrP2O7, with its ions' orbitals filled as in the end members. No other start was tried, so a lower state may exist, and a real alloy's spins may be disordered. The mixing energy is taken from each end member's own lowest state, which for BaCoP2O7 is antiferromagnetic.", "The search for the arrangement kept half of the Co atoms on the sites of each direction of spin, as a random alloy has them on average. The cell is partly ordered, since its pairs' correlations miss a random alloy's by up to 1.00, so its mixing energy may differ from a random alloy's.", "The structure is the supercell's average, in BaCrP2O7's symmetry, and the atoms lie up to 0.13 Å from its sites. A learned potential took the relaxation's first steps, and DFT finished it.", "The lowest calculated mixture of competing phases rests on the fitted energy of Co, with which that metal's compounds are usually off by 0.1 eV for each of its atoms, and seldom by over 0.3. Alloys and other metal-rich compounds of Co are left out in r²SCAN+U, and one of them might lower the mixture."]}, "run_times": {"this_property": ["The learned potential PET-OMat, first guess at the structure, which DFT may not use, 2 runs (22 atoms): 10 s each on 4 vCPUs.", "r²SCAN+U single point, 30 runs (spin-polarised): from 9 s (22 atoms, 36 k-points, light settings) to 7.9 min (88 atoms, 36 k-points) on 16 vCPUs, summing to 17 min.", "r²SCAN+U search for the lowest filling of the orbitals, 3 runs (22 atoms, 12 k-points, spin-polarised, light settings): 41 s to 3.3 min each on 4 vCPUs (AMD EPYC), summing to 5.5 min.", "r²SCAN+U search for the lowest filling of the orbitals, 2 runs (44 atoms, spin-polarised, light settings): 12 s (6 k-points) and 48 s (8 k-points) on 16 vCPUs (AMD EPYC).", "r²SCAN+U relaxation, 2 runs (spin-polarised): 35 s (22 atoms, 36 k-points, 8 steps) and 6.0 min (88 atoms, 12 k-points, 7 steps) on 16 vCPUs.", "r²SCAN+U single point with band energies, 4 runs (spin-polarised): from 80 s (44 atoms, 72 k-points, bands at 59 k-points) to 23 min (88 atoms, 36 k-points, bands at 78 k-points) on 16 vCPUs, summing to 33 min.", "r²SCAN+U single point, 32 runs (spin-polarised): from 8 s (22 atoms, 36 k-points) to 91 s (44 atoms, 75 k-points) on 16 vCPUs (AMD EPYC), summing to 11 min.", "r²SCAN+U single point (22 atoms, 36 k-points, light settings): 14 s on 4 vCPUs (AMD EPYC).", "r²SCAN+U relaxation, 2 runs (22 atoms, spin-polarised, 8 steps): 20 s (36 k-points) and 26 s (24 k-points) on 16 vCPUs (AMD EPYC).", "r²SCAN+U single point with band energies, 2 runs (44 atoms, 75 k-points, spin-polarised): 85 s (bands at 30 k-points) and 1.7 min (bands at 77 k-points) on 16 vCPUs (AMD EPYC).", "The learned potential PET-OMat, relaxations of the shaken end members, with the choice of their supercell (88 atoms): 87 s on 4 vCPUs (AMD EPYC).", "icet and the learned potential PET-OMat, search for a special quasirandom structure, and its relaxation to start DFT from, 2 runs (88 atoms): 1.7 to 1.8 min each on 4 vCPUs (AMD EPYC).", "HSE06 single point (88 atoms, 8 k-points, spin-polarised): 11 min on 32 vCPUs (Intel Xeon).", "Together these used 26 vCPU-hours.", "Its runs, timed or not, include those on its pure end members."]}}